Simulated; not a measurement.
{"series": "The residual resistivity of Cu (fcc) with Mn on sites of Cu", "what_changes": "their number", "about": "These values are gathered from the members' own records, and the series may have further members that aren't given here. A pair of members is compared in the methods that have both. The methods disagree on it if two put it in opposite orders, each by more than any stated margin, and it's otherwise too close to tell if one is within that margin. Signs are counted likewise. A percentage is null where the mean size is within the margin. Agreement between methods doesn't show that they're right.", "quantities": [{"quantity": "the residual resistivity, in µΩ·cm", "methods_and_checks": ["The Kubo–Greenwood formula on plane-wave DFT in VASP, with our own extrapolation from an added scattering rate η to none, in three random supercells of about 200 sites, with their atoms at rest after relaxations by a learned potential and then PBEsol. The cells' scatter leaves a value unsure by several per cent or more, in all the methods alike, so close members' order is unsure. We didn't calculate whether a crystal would hold so much disorder. We compared about 680 of our results with about 3 defects for each 100 sites, in PBEsol, with the dilute limit by another method and program, which they needn't match exactly. In hosts with ample carriers, about 530 defects with no spin gave a median of 0.99 times that limit, with four fifths between 0.78 and 1.22 times, and all between 0.3 and 2.5. Another 70 weak scatterers, whose limit is under 5 µΩ·cm, gave 0.8 to 2.3 times, and 34 that were run with spin 0.2 to 1.9. In semimetals and other hosts with few carriers, 46 gave 0.1 to 3.3 times. That leaves out the cases that we call unresolved and ten whose guests lay in another place, and no larger amount was compared. The functionals share these errors, so their spread is no bound on them. This method narrowly passed its lab check on crystals. r²SCAN (or PBEsol, for three with moments) was off by a factor of 1.32 on average, where our limit for passing is 1.35, against the measured residual resistivities of 21 crystals with 2 to 26% of vacancies or solutes. It gave 0.6 to 1.3 times the measured value, but 3.5 times for one nitride whose perfect crystal is unstable. It put in the right order all ten pairs that differ only in amount, and whose measured values differ by over 20%. None had interstitials or exchanged atoms, and none was of NiAl, TiN, Ru, Mo, Rh or Ir."], "members": [{"member": "2.9 for each 100 of all its sites", "note": "Its moments are collinear, in the lowest order of one or two starts, and its electrons' spins never flip. Unaligned moments or spin–orbit coupling could raise the value. r²SCAN tends to overestimate metals' moments. The methods differ by over 30%. It rests on only 2 of the three cells. ", "PBEsol": 6.0, "r²SCAN": 3.6, "LDA": 7.4}, {"member": "12.0 for each 100 of all its sites", "note": "Its moments are collinear, in the lowest order of one or two starts, and its electrons' spins never flip. Unaligned moments or spin–orbit coupling could raise the value. r²SCAN tends to overestimate metals' moments. The methods differ by over 30%. It rests on only 2 of the three cells. ", "PBEsol": 33.2, "r²SCAN": 21.5, "LDA": 42.6}], "agreement": {"margin": 2.0, "all methods": {"on_each_member's_sign": {"agree": 2, "disagree": 0}, "on_each_pair's_order": {"agree": 1, "disagree": 0}}, "r²SCAN against PBEsol": {"on_each_member's_sign": {"agree": 2, "disagree": 0}, "on_each_pair's_order": {"agree": 1, "disagree": 0}, "mean_difference": -7.05, "mean_absolute_difference_as_percent_of_the_mean_size": 36.0, "mean_absolute_difference_in_changes_between_members_as_percent_of_their_mean_size": 34.2}, "LDA against PBEsol": {"on_each_member's_sign": {"agree": 2, "disagree": 0}, "on_each_pair's_order": {"agree": 1, "disagree": 0}, "mean_difference": 5.4, "mean_absolute_difference_as_percent_of_the_mean_size": 27.6, "mean_absolute_difference_in_changes_between_members_as_percent_of_their_mean_size": 29.4}}}]}